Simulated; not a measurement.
{"formula": "Ba3MnRu2O9", "space_group": "P-3m1", "property": "Mössbauer parameters", "of": {"nucleus": "99Ru"}, "method": {"name": "r²SCAN", "program": "dft", "known_error": "In our tests its isomer shifts missed 11 measured ones by 0.06 mm/s on average, of a range of 1.9."}, "notes": ["The parameters are for atoms at rest. Velocities are for the γ ray of 89.4 keV. They are calculated without the U, on the structure and in the magnetic order that r²SCAN+U gave. The coupling is eQVzz, for the excited level's tabulated quadrupole moment Q of +231 mb (Stone, IAEA, INDC(NDS)-0833, 2021).", "The hyperfine field rests on the calculated magnetic order, leaves out its orbital and dipolar parts, which can be as large, and isn't given as a value. In our tests on two oxides, with parallel spins, it was 0.9 and 2.9 times the measured one.", "The isomer shift is against Ru metal, from the density at the nucleus by a straight line that is fitted to the measured shifts of 11 sites. Four of those are complex ions, which we calculated in salts of our own choice. We haven't compared this nucleus's calculated couplings with measured ones.", "The gradients are those of the magnetic state, whose order, uneven filling of the orbitals or slight distortion can give a site a gradient or an asymmetry that the structure's symmetry forbids.", "The gradient at Ru depends on how its open d shell is filled, which spin–orbit coupling, left out here, can change. In our tests on four salts of Fe with nearly degenerate d orbitals, the splittings were mostly 1.6 to 3 times too large.", "The remaining notes are on the crystal's structure and ground state.", "r²SCAN+U can choose the wrong magnetic order, or give one to a crystal that really has none."], "caution": "The crystal's structure or ground state is in some doubt; see the notes after the results.", "values": {"sites": {"Ru": {"isomer_shift_mm_per_s": -0.03, "quadrupole_coupling_mm_per_s": -0.04, "Vzz_1e21_V_per_m2": -0.52, "asymmetry": 0, "Vzz_axis": "along c", "contact_hyperfine_field_T": null}}}, "structure": {"cell": {"a": 5.725, "c": 7.025}, "sites": [["Ba", "1a", 0, 0, 0], ["Ba", "2d", "1/3", "2/3", 0.3335], ["Mn", "1b", 0, 0, 0.5], ["Ru", "2d", "1/3", "2/3", 0.8316], ["O", "3e", 0.5, 0, 0], ["O", "6i", 0.1744, 0.8256, 0.6782]], "relaxed_in": "r²SCAN+U (U = 1.7 eV on Mn)", "starting_structure": "a calculated one from the Alexandria database"}, "ground_state": {"method": "r²SCAN+U", "program": "dft", "energy_above_hull_meV_per_atom": 0, "magnetic_order": "antiferromagnetic"}, "notes_on_the_results": {"notes": ["At Ru the calculation gives a contact hyperfine field of size 46.4 T.", "By Löwdin's projections, Ru's d orbitals hold 6.03 electrons, and dxy + dx²−y² − (dxz + dyz)/2 − dz² is −0.01, with z along the axis of Vzz. These counts move charge from anions to cations, so they compare only between sites with like neighbours, and to about 0.03 electron. A positive imbalance makes Vzz more positive, but uneven p orbitals, which aren't counted, often outweigh it.", "The remaining notes are on the crystal's structure and ground state.", "The crystal has moments on Ru, which has no U, and in our tests on such compounds the gap in r²SCAN+U was typically a third of HSE06's.", "The ground state leaves out spin–orbit coupling, which is strong on Ru, and can change or remove the moments, and with them the order and any gap."]}, "run_times": {"this_property": ["r²SCAN single point (30 atoms, 36 k-points, spin-polarised): 23 s on 4 vCPUs (AMD EPYC).", "r²SCAN single point (30 atoms, 144 k-points, spin-polarised): 14 s on 16 vCPUs (AMD EPYC).", "r²SCAN single point with electric field gradients (30 atoms, 144 k-points, spin-polarised): 21 s on 16 vCPUs (AMD EPYC).", "r²SCAN single point (30 atoms, 144 k-points, spin-polarised): 36 s on 16 vCPUs (AMD EPYC).", "Together these used 20 vCPU-minutes."]}}